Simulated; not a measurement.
{"formula": "Li3Ce2NpS6", "space_group": "C2/m", "property": "orbital make-up of the electronic states", "method": {"name": "r²SCAN, with Löwdin's projections of the states", "program": "our DFT code", "known_error": "In our tests on 61 crystals, our DFT code and VASP agreed within 0.05 eV on a centre and 1 point on a share nine times in ten, but another choice of orbitals often changes a share by 10 to 60% of itself, and typically moves a centre by 0.1 eV, or by 0.3 for an early metal's d and 0.7 for a metal's p."}, "notes": ["Our DFT code projects the states on free atoms' orbitals, made orthogonal by Löwdin's method, and our own script averages over energy, so counts and shares are approximate.", "A shell's centre is the mean energy of the middle 80% of its filled states, over all its element's atoms, and its marks are the means around their 10% and 90% points. Its count includes its share of the bonds, so a formally empty shell has one too.", "In reality the 5f states of Np are much changed by spin–orbit coupling and by correlation, which are left out, so their figures are only a rough guide.", "The shares of the highest filled and the lowest empty state are means over any states that are degenerate with them. Those within 0.3 eV can differ, since a flatter band nearby can outweigh that state.", "The rest of the states lies in shells that aren't named, such as most elements' outer s, or in no orbital, as between the atoms. Most metals' empty p shells aren't projected on, so their neighbours' counts and shares take in part of that weight.", "The d shells of Ce and Np are wide enough to take in part of the neighbours' states, so their weight in the filled states can be too high.", "These states are calculated without spin–orbit coupling, which would split Ce 4f.", "The remaining notes are on the crystal's structure and ground state.", "r²SCAN leaves the 4f electron of trivalent Ce at the Fermi level, which can make an insulator a metal. A partly filled 4f shell has several states in r²SCAN, and a calculation can end in one that is up to 0.1 eV per atom above the lowest.", "A partly filled 5f shell has several states in r²SCAN, and a calculation can end in one that is up to 0.1 eV per atom above the lowest, with another gap and another ranking of the magnetic orders.", "The ground state's moments on neptunium are the spins alone, without the orbital moments that spin–orbit coupling brings. The real moments on neptunium, and their order, may be quite different, or they may vanish.", "r²SCAN puts the filled 5f levels of neptunium too high and the empty ones too low, so the real gap may be much wider than r²SCAN's.", "r²SCAN can choose the wrong magnetic order, or give one to a crystal that really has none."], "values": {"filled_shells": {"Ce 5d": {"electrons_per_atom": 1.8, "centre_eV": null, "lower_mark_eV": null, "upper_mark_eV": -2.5}, "Ce 4f": {"electrons_per_atom": 1.2, "centre_eV": -0.31, "lower_mark_eV": -2.7, "upper_mark_eV": 0.0}, "Np 6d": {"electrons_per_atom": 1.9, "centre_eV": null, "lower_mark_eV": null, "upper_mark_eV": -2.9}, "Np 5f": {"electrons_per_atom": 4.2, "centre_eV": -0.82, "lower_mark_eV": -2.6, "upper_mark_eV": -0.6}, "S 3p": {"electrons_per_atom": 4.8, "centre_eV": -3.36, "lower_mark_eV": -4.5, "upper_mark_eV": -2.4}}, "shares_within_0.3_eV_of_the_valence_band_top_percent": {"Ce 4f": 98, "Np 5f": 1, "S 3p": 1}, "shares_within_0.3_eV_of_the_conduction_band_bottom_percent": {"Ce 4f": 56, "Ce 5d": 21, "Np 6d": 12, "S 3p": 4, "Np 5f": 2, "the rest": 4}, "shares_of_the_highest_filled_state_percent": {"Ce 4f": 98, "Np 5f": 2, "S 3p": 1}, "shares_of_the_lowest_empty_state_percent": {"Ce 5d": 54, "Np 6d": 27, "S 3p": 9, "Ce 4f": 2, "the rest": 8}}, "structure": {"cell": {"a": 7.068, "b": 12.244, "c": 6.619, "beta": 110.8}, "sites": [["Li", "2a", 0, 0, 0], ["Li", "4g", 0, 0.3384, 0], ["Ce", "4h", 0, 0.1671, 0.5], ["Np", "2d", 0, 0.5, 0.5], ["S", "4i", 0.2553, 0, 0.7543], ["S", "8j", 0.2493, 0.3356, 0.755]], "relaxed_in": "r²SCAN", "starting_structure": "a calculated one from the Alexandria database"}, "ground_state": {"method": "r²SCAN", "program": "our DFT code", "energy_above_hull_meV_per_atom": 35, "magnetic_order": "antiferromagnetic"}, "notes_on_the_results": {"notes": ["Part of Ce 5d lies far down, among the s bands, which pull its lower mark down to −12.7 eV, and can pull its centre too, which comes out at −4.60 eV, so neither is given as a value.", "Part of Np 6d lies far down, among the s bands, which pull its lower mark down to −13.0 eV, and can pull its centre too, which comes out at −5.07 eV, so neither is given as a value.", "Energies are from the valence-band top, and states are counted down to −12 eV, or −17 for Ce 5d, Np 6d and S 3p. A shell may have gaps between its marks, so its centre is a mean and needn't be a level. Weight in a distant band can pull a mark far out, and the centre too."]}, "run_times": {"this_property": ["Our DFT code, r²SCAN single point with density of states (24 atoms, 60 k-points, 432-point k-mesh for the density of states, spin-polarised): 5.8 min on 16 vCPUs (Intel Xeon)."]}}